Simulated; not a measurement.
{"formula": "SrSeS2", "space_group": "C2/c", "property": "orbital make-up of the electronic states", "method": {"name": "r²SCAN+rVV10, with Löwdin's projections of the states", "program": "our DFT code", "known_error": "In our tests on 61 crystals, our DFT code and VASP agreed within 0.05 eV on a centre and 1 point on a share nine times in ten, but another choice of orbitals often changes a share by 10 to 60% of itself, and typically moves a centre by 0.1 eV, or by 0.3 for an early metal's d and 0.7 for a metal's p."}, "notes": ["Our DFT code projects the states on free atoms' orbitals, made orthogonal by Löwdin's method, and our own script averages over energy, so counts and shares are approximate.", "A shell's centre is the mean energy of the middle 80% of its filled states, over all its element's atoms, and its marks are the means around their 10% and 90% points. Its count includes its share of the bonds, so a formally empty shell has one too.", "Energies are from the valence-band top, and states are counted down to −17 eV. A shell may have gaps between its marks, so its centre is a mean and needn't be a level. Weight in a distant band can pull a mark far out, and the centre too.", "The shares of the highest filled and the lowest empty state are means over any states that are degenerate with them. Those within 0.3 eV can differ, since a flatter band nearby can outweigh that state.", "The rest of the states lies in shells that aren't named, such as most elements' outer s, or in no orbital, as between the atoms. Most metals' empty p shells aren't projected on, so their neighbours' counts and shares take in part of that weight.", "The empty d shell of Sr is projected on for the shares, and not for the counts.", "The d shell of Sr is wide enough to take in part of the neighbours' states, so its weight in the filled states can be too high.", "These states are calculated without spin–orbit coupling, which would split Se 4p."], "caution": "The crystal's structure or ground state is in some doubt; see the notes after the results.", "values": {"filled_shells": {"Se 4p": {"electrons_per_atom": 4.0, "centre_eV": null, "lower_mark_eV": null, "upper_mark_eV": -0.3}, "S 3p": {"electrons_per_atom": 4.8, "centre_eV": -2.72, "lower_mark_eV": -5.3, "upper_mark_eV": -1.0}}, "shares_within_0.3_eV_of_the_valence_band_top_percent": {"Se 4p": 49, "S 3p": 42, "Sr 4d": 4, "the rest": 4}, "shares_within_0.3_eV_of_the_conduction_band_bottom_percent": {"S 3p": 29, "Se 4p": 28, "Sr 4d": 22, "the rest": 20}, "shares_of_the_highest_filled_state_percent": {"Se 4p": 50, "S 3p": 44, "Sr 4d": 3, "the rest": 3}, "shares_of_the_lowest_empty_state_percent": {"Se 4p": 28, "S 3p": 27, "Sr 4d": 22, "the rest": 22}}, "structure": {"cell": {"a": 8.299, "b": 7.421, "c": 8.26, "beta": 120.19}, "sites": [["Sr", "4e", 0, 0.1182, 0.25], ["Se", "4e", 0, 0.6009, 0.25], ["S", "8f", 0.1445, 0.2078, 0.6567]], "relaxed_in": "r²SCAN+rVV10", "starting_structure": "a calculated one from the Alexandria database"}, "ground_state": {"method": "r²SCAN+rVV10", "program": "our DFT code", "energy_above_hull_meV_per_atom": 99, "magnetic_order": "none"}, "notes_on_the_results": {"notes": ["Part of Se 4p lies far down, among the s bands, which pull its lower mark down to −8.3 eV, and can pull its centre too, which comes out at −3.46 eV, so neither is given as a value.", "The remaining notes are on the crystal's structure and ground state.", "Started from a learned potential's guess instead, DFT relaxes the crystal into another form, with space group C2/c and 27.64 Å³ per atom, which is 21 meV per atom lower, and which the energy above the hull doesn't count.", "At its size, the gap in r²SCAN+rVV10 is typically 20 to 40% too narrow, by our tests, and can be under half the real one."]}, "run_times": {"this_property": ["Our DFT code, r²SCAN+rVV10 single point with density of states, 2 runs (8 atoms, 5×5×5 k-mesh, 11×11×11 k-mesh for the density of states): 23 to 25 s each on 16 vCPUs (AMD EPYC).", "Of these, the runs added for the analysis of the shells (methods run: r²SCAN+rVV10) used 6.1 vCPU-minutes.", "Of these, the runs added for the analysis of the band edges (methods run: r²SCAN+rVV10) used 6.7 vCPU-minutes.", "A calculation may also rest on runs that weren't added for it."]}}